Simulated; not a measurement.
{"formula": "Bi2CdO6", "space_group": "P321", "property": "effective masses", "method": {"name": "r²SCAN without spin–orbit coupling or phonons, as the bare bands' conductivity masses, averaged over each edge's carriers at 300 K", "program": "The DFT code and BoltzTraP2 26.3.1"}, "notes": ["A carrier's mass is the harmonic mean over directions.", "The distance to the next band is the least at one k-point, among the states within 0.1 eV of the edge.", "Spin–orbit coupling on its heavy atoms can change the masses markedly.", "Coordinates of k are in the reciprocal axes of the conventional cell.", "The remaining notes are on the crystal's structure and ground state.", "The gap of an oxide of Zn, Cd, In or tetravalent Sn in r²SCAN is often half the real one."], "caution": "Some of these results are doubtful; see the notes after them.", "structure": {"cell": {"a": 9.336, "c": 4.971}, "sites": [["Bi", "1a", 0, 0, 0], ["Bi", "2d", "1/3", "2/3", 0.4946], ["Bi", "3f", 0.3017, 0, 0.5], ["Cd", "3e", 0.6307, 0, 0], ["O", "6g", 0.0978, 0.8841, 0.2384], ["O", "6g", 0.1177, 0.5258, 0.2689], ["O", "6g", 0.2196, 0.4451, 0.7244]], "relaxed_in": "r²SCAN", "starting_structure": "a calculated one from the Materials Cloud three-dimensional crystals database, as copied in the data set Massive Atomic Diversity"}, "values": {"electron_mass_mₑ": 0.17, "electron_masses_by_direction_mₑ": {"in the ab plane": 0.18, "along c": 0.16}, "electron_density_of_states_mass_mₑ": 0.16, "effective_density_of_conduction_states_at_300_K_per_cm3": 1.6e+18, "conduction_bottom_at": "Γ", "distance_to_the_next_conduction_band_eV": 2.59, "hole_mass_mₑ": 6.5, "hole_masses_by_direction_mₑ": {"in the ab plane": 6.6, "along c": 6.5}, "hole_density_of_states_mass_mₑ": 10, "effective_density_of_valence_states_at_300_K_per_cm3": 7.9e+20, "valence_top_at": "near k = (0, 0, 0.12)", "distance_to_the_next_valence_band_eV": 0.0}, "ground_state": {"method": "r²SCAN", "program": "dft", "energy_above_hull_meV_per_atom": 37, "magnetic_order": "none"}, "notes_on_the_results": {"notes": ["The gap of these bands, 0.17 eV, is well under HSE06's with spin–orbit coupling, 0.93, so a light band's mass is probably too light."], "on_the_method": {"known_error": "We have no test on bands as narrow as its holes', whose masses depend strongly on the functional, and whose real carriers often hop as small polarons."}}, "run_times": {"this_property": ["r²SCAN single point with band energies, 6 runs (27 atoms, 84 k-points): from 15 s (bands at 27 k-points) to 2.2 min (bands at 320 k-points) on 16 vCPUs (AMD EPYC), summing to 6.0 min.", "r²SCAN single point with band energies (27 atoms, 84 k-points, bands at 1 k-point): 25 s on 4 vCPUs (AMD EPYC).", "BoltzTraP2, band interpolation and Boltzmann transport (27 atoms, 13 bands, 249 irreducible k-points): 17 s on 4 vCPUs (AMD EPYC).", "Together these used 98 vCPU-minutes."]}}